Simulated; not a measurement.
{"formula": "Na3PaNp2S6", "space_group": "C2/m", "property": "magnetic ground state among collinear orders", "method": {"name": "r²SCAN", "program": "dft", "known_error": "On compounds of Ce, Yb and the actinides in our tests, it told rightly whether a magnet has a net moment or is an antiferromagnet in 29 of 41, and gave moments to 30 of 43 that have no magnetic order."}, "notes": ["The moments are spins alone, and a site's is that within a sphere whose radius is about 0.4 of its atom's shortest bond.", "The values with spin–orbit coupling rest on a further run, with no atom moved and the spins started along c. All the others leave it out. A small change in an actinide's spin doesn't show that the coupling matters little.", "The polarisation is averaged over about 0.1 eV.", "Few compounds of Pa have been made, so a missing competing phase is likelier than usual.", "A partly filled 5f shell has several states in r²SCAN, and a calculation can end in one that is up to 0.1 eV per atom above the lowest, with another gap and another ranking of the magnetic orders.", "The moments on protactinium and neptunium are the spins alone, without the orbital moment, which opposes the spin and is usually as large or larger. The real moments on protactinium and neptunium, and their order, may be quite different, or they may vanish.", "The fillings of the 5f orbitals in these states weren't compared, so some of the difference between them may not be a coupling of the spins.", "r²SCAN can give a metal moments that are too large, or that the real one lacks, and can choose the wrong order."], "caution": "Some of these results are doubtful; see the notes after them.", "values": {"magnetic_order": "ferromagnetic", "kind_of_order_is_decided_in_this_method": true, "net_moment_μB_per_formula_unit": 10.0, "magnetisation_T": 0.41, "site_moments_μB": {"Pa": 1.15, "Np": 3.73}, "spin_polarisation_at_fermi_level_percent": 100, "whole_band_gap_of_the_insulating_spin_eV": 3.39, "with_spin_orbit": {"sizes_of_spin_moments_μB": {"Pa": 1.04, "Np": 3.58}, "net_spin_moment_μB_per_formula_unit": 9.68}, "without_it_on_the_same_k_points": {"sizes_of_spin_moments_μB": {"Pa": 1.15, "Np": 3.73}, "net_spin_moment_μB_per_formula_unit": 10.0}, "list_of_orders": [{"order": "parallel spins", "energy_meV_per_magnetic_atom": 0}, {"order": "spins opposed in none of the Np–Pa pairs at 4.03 Å, half of the Np–Np pairs at 4.03 Å and half of the Pa–Pa pairs at 7.07 Å", "energy_meV_per_magnetic_atom": 28}, {"order": "spins opposed in half of the Np–Pa pairs at 4.03 Å, half of the Np–Np pairs at 4.03 Å and none of the Pa–Pa pairs at 7.07 Å", "energy_meV_per_magnetic_atom": 30}, {"order": "spins opposed in all of the Np–Pa pairs at 4.03 Å, half of the Np–Np pairs at 4.03 Å and all of the Pa–Pa pairs at 7.07 Å", "energy_meV_per_magnetic_atom": 34}]}, "structure": {"cell": {"a": 7.017, "b": 12.136, "c": 7.071, "beta": 109.12}, "sites": [["Na", "2a", 0, 0, 0], ["Na", "4g", 0, 0.3328, 0], ["Pa", "2d", 0, 0.5, 0.5], ["Np", "4h", 0, 0.1682, 0.5], ["S", "4i", 0.2512, 0, 0.7336], ["S", "8j", 0.2436, 0.3369, 0.7363]], "relaxed_in": "r²SCAN", "starting_structure": "a calculated one from the Alexandria database"}, "ground_state": {"method": "r²SCAN", "program": "dft", "energy_above_hull_meV_per_atom": 22}, "notes_on_the_results": {"notes": ["By their coarse meshes of k-points, the list's energies can be several meV off.", "This is the lowest state found from 20 collinear starts. The list's distances and energies, per Pa or Np atom, are from rougher runs with fewer k-points, on the structure relaxed from parallel spins. With the two compared states relaxed and with the full k-points, the best other state of short period (spins opposed in half of the Np–Pa pairs at 4.03 Å, half of Np–Np at 4.03 Å and none of Pa–Pa at 7.07 Å) lies 26 meV per Pa or Np atom higher. An order that turns over less often, as with two layers up and two down, or unevenly, as with one spin in four, lies closer to parallel spins, at +19.0 meV per Pa or Np atom with the full k-points, but isn't counted as the best other state. The list leaves out further states, from +32 up.", "It is a half-metal, with its gap in the minority spin. r²SCAN puts the filled 5f levels of protactinium and neptunium too high and the empty ones too low, which can close a gap, and then makes its magnetic order and spin polarisation unreliable."]}}